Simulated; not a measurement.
{"formula": "Sr2AuP", "space_group": "P2_1/m", "property": "refractive index and optical absorption", "method": {"name": "r²SCAN+rVV10 by independent particles, moved to HSE06's gap, without excitons, local fields, phonons or spin–orbit coupling", "program": "dft", "known_error": "In our tests on 54 crystals with direct gaps over 1.2 eV, it missed the refractive index measured below the gap by 3% on average, while Abbe numbers were about a quarter too high, and absorption near the edge was often only half the measured."}, "notes": ["If p, d or f levels of Au form a band edge, spin–orbit coupling mixes them, which can brighten a weak or forbidden transition, though not one that parity forbids, and can shrink the spread between polarisations.", "The onsets share the error of HSE06's gap. In our tests on 150 semiconductors to which it gave 1 to 4 eV, HSE06 missed the measured gap by 0.3 eV on average, and was up to about 1 eV too narrow in ionic ones.", "Coordinates of k are in the reciprocal axes of the conventional cell."], "caution": "The crystal's structure or ground state is in some doubt; see the notes after the results.", "values": {"refractive_index_at_long_wavelengths": 3.34, "electronic_permittivity": 11.2, "refractive_index_at_589_nm": 4.17, "refractive_index_at_589_nm_by_polarisation": {"at 4° from c": 3.29, "nearly perpendicular to the bc plane": 4.45, "along b": 4.65}, "birefringence_at_long_wavelengths": 0.072, "birefringence_at_589_nm": 1.357, "abbe_number": null, "onset_of_direct_absorption_at_1_per_μm_eV": 1.43, "onset_above_band_gap_eV": 0.2, "onset_of_direct_absorption_at_10_per_μm_eV": 1.69, "direct_absorption_at_589_nm_per_μm": 27, "efficiency_of_an_ideal_solar_cell_0.5_μm_thick_by_direct_absorption_percent": 28.2}, "structure": {"cell": {"a": 6.126, "b": 4.659, "c": 8.18, "beta": 109.82}, "sites": [["Sr", "2e", 0.2263, 0.25, 0.4338], ["Sr", "2e", 0.2398, 0.25, 0.9323], ["Au", "2e", 0.6841, 0.25, 0.7945], ["P", "2e", 0.6745, 0.25, 0.295]], "relaxed_in": "r²SCAN+rVV10", "starting_structure": "a calculated one from the Alexandria database"}, "ground_state": {"method": "r²SCAN+rVV10", "program": "dft", "energy_above_hull_meV_per_atom": 37, "magnetic_order": "none"}, "notes_on_the_results": {"notes": ["Every transition is moved up by 0.25 eV, which makes the least direct gap 1.25 eV, as in HSE06. The band gap in HSE06 is 1.22 eV, and without phonons nothing is absorbed between the two.", "The transition across r²SCAN+rVV10's least direct gap, at a point near k = (0.16, 0, −0.56), is weak: its Kane energy 2|p|²/m is 0.11 eV, as a mean over polarisations. The first transition at that point whose mean Kane energy is 1 eV or more lies 0.22 eV higher.", "Some polarisation reaches 1 per μm at 1.37 eV, and at 1.77 eV all of them do, a spread of 0.40 eV. The first polarisation lies at 44° from c and the last along b, 90° apart.", "Up to 8 eV, the mean ε₂, smoothed, has peaks of 17 at 3.0 eV and 5.8 at 5.9 eV.", "Light of 589 nm lies above the direct gap, so the index there is the real part of a complex one, which we haven't tested and which can change fast with the wavelength. The mean index doesn't rise from 656 nm to 486, where it is 4.22 and 3.96, so it has no Abbe number.", "Sunlight (AM1.5G) offers 38.9 mA/cm² above the band gap of 1.22 eV, of which a film 500 nm thick on a mirror, with no reflection at its front, absorbs 33.2. With only the radiative loss of a perfect absorber with that gap, a film's efficiency would be 28.2%.", "The remaining notes are on the crystal's structure and ground state.", "An estimate puts this formula's other structure higher. It rests on a stored DFT result in the DFT code's r²SCAN, shifted by a fit to the scale of the DFT code's r²SCAN+rVV10. Only the shift depends on a structure that a learned potential relaxed.", "At its size, the gap in r²SCAN+rVV10 is typically 20 to 40% too narrow, by our tests, and can be under half the real one."]}, "run_times": {"this_property": ["HSE06 single point with band energies (8 atoms, 72 k-points, bands at 7 k-points): 28 s on 16 vCPUs (AMD EPYC).", "r²SCAN+rVV10 single point with independent-particle optics, 2 runs (8 atoms, 72 k-points): 27 s (1 k-point for the optics, 33 empty bands) and 5.4 min (60 empty bands) on 4 vCPUs (AMD EPYC).", "Together these used 31 vCPU-minutes."]}}